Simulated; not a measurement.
{"formula": "Cs2U2O5F2", "space_group": "C2/m", "property": "electric field gradients and quadrupole couplings", "method": {"name": "r²SCAN+U (U = 1 eV on uranium)", "program": "dft", "known_error": "In our tests on 74 crystals, none a known magnet or with a U, 83 quadrupole couplings lay typically 10% from the measured ones, but small ones can be far off, and in four salts with nearly degenerate d orbitals Fe's Mössbauer splittings were mostly 1.6 to 3 times too large."}, "notes": ["The gradients are for atoms at rest. Vzz is the tensor's principal value of largest size. A coupling is the size of eQVzz/h, for the isotope's tabulated quadrupole moment Q (Stone, IAEA, INDC(NDS)-0833, 2021). A site's number counts its element's sites in the structure's order.", "Spin–orbit coupling is left out, which can move the gradients at and beside U. In our tests it moved some heavy elements' by next to nothing, and Bi's in Bi₂Se₃ by over half.", "The gradients are those of the magnetic state, whose order, uneven filling of the orbitals or slight distortion can give a site a gradient or an asymmetry that the structure's symmetry forbids. Where it makes a site's atoms differ, the largest is given. An NQR line leaves out the hyperfine field of that order, which would split it.", "The remaining notes are on the crystal's structure and ground state.", "The ground state's moments on uranium are the spins alone, without the orbital moments that spin–orbit coupling brings. The real moments on uranium, and their order, may be quite different, or they may vanish.", "In our tests on UO₂, CeO₂ and CeF₃, the gap in r²SCAN+U was about 1 to 3 eV too narrow (against the measured gaps in Chen and Kaltsoyannis, J. Phys. Chem. C 126, 11426, 2022; Lukens et al., Chemical Science, 2023; and Itoh et al., Journal of Luminescence, 2009).", "With spin–orbit coupling a gap in r²SCAN+U is usually too narrow, so it needn't be nearer the real one than the gap without.", "r²SCAN+U can choose the wrong magnetic order, or give one to a crystal that really has none."], "caution": "Some of these results are doubtful; see the notes after them.", "structure": {"cell": {"a": 14.408, "b": 4.343, "c": 7.826, "beta": 112.85}, "sites": [["Cs", "4i", 0.3951, 0, 0.5835], ["U", "4i", 0.1502, 0, 0.0051], ["O", "2a", 0, 0, 0], ["O", "4i", 0.2026, 0, 0.2686], ["O", "4i", 0.3118, 0, 0.0068], ["F", "4i", 0.0823, 0, 0.7034]], "relaxed_in": "r²SCAN+U (U = 1 eV on uranium)", "starting_structure": "a calculated one, made by putting other elements into a structure from the Materials Project or the Crystallography Open Database and relaxing it with the learned potential PET-OMat"}, "values": {"sites": {"Cs": {"Vzz_1e21_V_per_m2": 2.46, "asymmetry": 0.32, "isotope": "133Cs", "quadrupole_coupling_size_MHz": 0.204, "highest_NQR_line_MHz": 0.043}, "U": {"Vzz_1e21_V_per_m2": null}, "O1": {"Vzz_1e21_V_per_m2": -2.6, "asymmetry": 0.4, "Vzz_axis": "at 80° to its shortest bond (to U)", "isotope": "17O", "quadrupole_coupling_size_MHz": 1.61, "highest_NQR_line_MHz": 0.469}, "O2": {"Vzz_1e21_V_per_m2": -0.56, "asymmetry": 0.03, "Vzz_axis": "at 81° to its shortest bond (to U)", "isotope": "17O", "quadrupole_coupling_size_MHz": 0.345, "highest_NQR_line_MHz": 0.103}, "O3": {"Vzz_1e21_V_per_m2": -2.92, "asymmetry": 0.55, "Vzz_axis": "at 89° to its shortest bond (to U)", "isotope": "17O", "quadrupole_coupling_size_MHz": 1.81, "highest_NQR_line_MHz": 0.514}, "F": {"Vzz_1e21_V_per_m2": 3.32, "asymmetry": 0.22}}}, "ground_state": {"method": "r²SCAN+U", "program": "dft", "energy_above_hull_meV_per_atom": 37, "magnetic_order": "antiferromagnetic"}, "notes_on_the_results": {"notes": ["In 10²¹ V/m², Vzz comes out as +9.67 (asymmetry 0.99) at U. That isn't given as a value, since the f shell may be partly filled, and this calculation can't be relied on for which of its orbitals are filled.", "By Löwdin's projections, O1's p orbital along the axis of Vzz holds 1.66 electrons, and the two across it 1.57 each on average; O2's p orbital along the axis of Vzz holds 1.58 electrons, and the two across it 1.54 each on average; O3's p orbital along the axis of Vzz holds 1.68 electrons, and the two across it 1.57 each on average. These counts move charge from anions to cations, so they compare only between sites with like neighbours, and to about 0.03 electron. In our tests an imbalance of under 0.2 electron followed the gradient poorly.", "Where the asymmetry is near 1, Vzz's sign and axis say little.", "The remaining notes are on the crystal's structure and ground state.", "The electrons with a U may settle in several states, and this is the lowest that a search found in this cell."]}, "run_times": {"this_property": ["r²SCAN+U single point with electric field gradients (11 atoms, 200 k-points, spin-polarised): 58 s on 16 vCPUs (Intel Xeon).", "r²SCAN+U single point (11 atoms, 200 k-points, spin-polarised): 79 s on 16 vCPUs (Intel Xeon).", "Together these used 37 vCPU-minutes."]}}